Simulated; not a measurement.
{"formula": "La3SbS6", "space_group": "Cmc2_1", "property": "point defect", "of": {"defect": "S vacancy", "site": ["S", "8b", 0.162, 0.2412, 0.7846]}, "method": {"name": "HSE06 supercell at one k-point, with the atoms held where r²SCAN+rVV10 left them after a search in PBEsol, and corrected for its size", "program": "VASP 6.6.1, with our DFT code for the band gap and the permittivities, and pydefect 0.10.1 for the correction", "known_error": "Seven anion vacancies' levels were 0.5 eV from measured ones on average."}, "notes": ["The remaining notes are on the crystal's structure and ground state.", "The gap in r²SCAN+rVV10 is typically 20 to 30% too narrow, by our tests."], "caution": "Some of these results are doubtful; see the notes after them.", "structure": {"cell": {"a": 11.065, "b": 13.846, "c": 7.078}, "sites": [["La", "4a", 0, 0.0998, 0], ["La", "8b", 0.186, 0.3979, 0.0814], ["Sb", "4a", 0, 0.326, 0.6091], ["S", "4a", 0, 0.2699, 0.2306], ["S", "4a", 0, 0.4849, 0.8358], ["S", "8b", 0.162, 0.2412, 0.7846], ["S", "8b", 0.1638, 0.024, 0.2892]], "relaxed_in": "r²SCAN+rVV10", "starting_structure": "a calculated one from the Alexandria database"}, "values": {"host_band_gap_eV": 1.99, "stable_charges": [2, 0], "further_charges_may_be_stable": true, "transition_levels": [{"charges": "+2/0", "above_valence_band_eV": 0.95, "below_conduction_band_eV": 1.03}]}, "ground_state": {"method": "r²SCAN+rVV10", "program": "our DFT code", "energy_above_hull_meV_per_atom": 49, "magnetic_order": "none"}, "notes_on_the_results": {"notes": ["Charges from +2 to 0 were calculated, in a supercell of 60 atoms whose images lie 11.3 Å apart. There, at one mean-value k-point, away from Γ, VASP relaxed nine defect structures with PBEsol, and then, with r²SCAN+rVV10, the best at each charge that the defect held. A relaxation stops, often at its first step in the second functional, once it is predicted to gain under 4 meV more in the first or 8 meV in the second, and that gain is counted. One that runs out of steps may have up to 50 meV left. The size correction (after Kumagai and Oba) uses a static permittivity of 14 to 35 by axis. Of three sites it is on the one that is lowest at a charge of +2, by 0.31 and 0.33 eV in PBEsol. Its other charges were started only there, and on another site its levels may differ. Of the four sites that S has, only three were calculated.", "VASP then ran HSE06 on three of the defect's structures and on the perfect cell, with the atoms held. Those are the states that were stable in r²SCAN or might become so, and the hybrid hasn't tested any other charge. The valence-band top is the perfect cell's highest level, moved by r²SCAN's step from its k-point to the true top, and the gap of 2.0 eV is HSE06's by our DFT code. These values leave out spin–orbit coupling, which narrows the ground state's gap by 0.02 eV.", "As the Fermi level rises through the gap, the defect's charge goes from +2 to 0. (+2/0) lies 0.95 eV above the valence-band top and 1.03 eV below the conduction-band bottom. It takes more than one electron at once, but there the charge +1 lies 0.06 eV higher, so near that a negative U isn't shown. No negative state was found to be stable in the gap.", "Counting from the valence-band top, the study from r²SCAN+rVV10's energies, in the same gap, has (+2/0) at 0.81 eV.", "At a charge of +2, its nearest Sb (at first 2.48 Å away) moves about 0.2 Å inwards, and its nearest La (at first 2.93 Å away) moves about 0.15 Å outwards. At a charge of 0, its nearest Sb (at first 2.48 Å away) moves about 0.15 Å outwards, and its nearest La (at first 2.93 Å away) moves about 0.15 Å outwards.", "Much of the conduction-band bottom lies on La, whose 4f levels r²SCAN+rVV10 misplaces, so the defect's levels are less sure than usual. No run was made at a negative charge, since the search stops where PBEsol shows no level of the defect's own for more electrons, so such a state isn't ruled out.", "The study in r²SCAN has these doubts, which the hybrid hasn't tested. With the Fermi level at the conduction-band bottom, Sb on S's site and a distant vacancy of Sb together cost 2.4 eV less, so there this vacancy may turn into such a pair."]}, "run_times": {"this_property": ["Our DFT code, r²SCAN single point (20 atoms, 16 k-points): 22 s on 4 vCPUs (AMD EPYC).", "Our DFT code, r²SCAN single point (20 atoms, 90 k-points): 33 s on 16 vCPUs (Intel Xeon).", "Our DFT code, r²SCAN single point with band energies, 2 runs (20 atoms, 16 k-points): 20 s (bands at 40 k-points) and 33 s (bands at 48 k-points) on 16 vCPUs (AMD EPYC).", "Our DFT code, HSE06 single point with band energies (20 atoms, 16 k-points, bands at 4 k-points): 3.6 min on 16 vCPUs (AMD EPYC).", "Our DFT code, r²SCAN single point with band energies (20 atoms, 36 k-points, bands at 4 k-points): 49 s on 4 vCPUs (Intel Xeon).", "Our DFT code, r²SCAN DFPT Γ-point phonons, permittivity and Born charges with their ground state (20 atoms, 32 k-points, further k-points of its own for the field's response): 68 s on 16 vCPUs (AMD EPYC).", "pydefect, finite-size charge corrections, 10 runs: 2 to 3 s each on 4 vCPUs (AMD EPYC), summing to 21 s.", "Its runs, timed or not, include those on the perfect crystal, and the semilocal search for the defect's structures."]}}